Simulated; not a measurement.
{"formula": "Al", "space_group": "Im-3m", "property": "surface energy and work function", "of": {"face": "(1 1 1)", "termination": "half a plane of Al, with Al at 0.92 Å beneath it as cut"}, "method": {"name": "r²SCAN on a slab", "program": "dft", "known_error": "In our r²SCAN tests, work functions were 0.2 eV too low on average and up to 0.7 (37 faces of 16 crystals), and five elements' mean surface energies within 21% of measurement; compounds' are untested."}, "notes": ["The surface stress is rough: in our test on one face of a metal, it went from 0.8 to 1.9 N/m with the mesh and the thickness.", "The cut leaves half of one plane on each side, and a face that ends in a whole plane can have very different values.", "The cut breaks 68.1 Al–Al (2.76 to 3.19 Å) bonds per nm², for the two new faces together.", "The slab is bare and stoichiometric. A learned potential (PET-OMat) chose its cut and starting positions, from which r²SCAN relaxed it, with its middle held. A reconstruction may have been missed, and no other thickness was tried.", "The remaining notes are on the crystal's structure and ground state.", "A real form can lie above another if it is made at high pressure or temperature. DFT can also misrank two forms, as r²SCAN puts rutile above anatase, and hcp Co above bcc."], "caution": "Some of these results are doubtful; see the notes after them.", "values": {"surface_energy_J_per_m2": null, "work_function_eV": 4.18, "tensile_surface_stress_averaged_over_directions_N_per_m": 0.8, "outer_atoms_move_out_from_slab_middle_A": {"Al": -0.28}}, "measured": ["Measured on Al (fcc, Fm-3m): work function 4.25 eV ((111) face)."], "structure": {"cell": {"a": 3.189}, "sites": [["Al", "2a", 0, 0, 0]], "relaxed_in": "r²SCAN", "starting_structure": "a calculated one from the Materials Project", "slab": {"atoms": 34, "thickness_A": 15.7, "surface_cell": {"a": 4.51, "b": 7.81, "gamma": 90.0}}}, "ground_state": {"method": "r²SCAN", "program": "dft", "energy_above_hull_meV_per_atom": 114, "magnetic_order": "none"}, "notes_on_the_results": {"notes": ["Relaxed in a learned potential, the crystal would itself distort in this face's cell. That may have lowered the surface energy by up to 0.20 J/m², so it isn't given as a value. The slab's free planes may have distorted too, so its other values are less sure.", "Another cut of this face gives 0.96 J/m².", "The remaining notes are on the crystal's structure and ground state.", "Another structure of this formula, a measured one (COD 9012002) in space group Fm-3m, lies 113 meV per atom below the crystal."]}, "run_times": {"this_property": ["The learned potential PET-OMat, first guess at the structure, which DFT may not use (1 atom): 7 s on 4 vCPUs (Intel Xeon).", "The learned potential PET-OMat, screening and relaxations of candidate slabs, 3 runs (at most 112 atoms): from 25 s (1 face) to 63 s (7 faces) on 16 vCPUs, summing to 2.2 min.", "r²SCAN relaxation in a fixed cell, 4 runs (cell with vacuum, 4 steps): from 6 s (10 atoms, 144 k-points) to 18 s (34 atoms, 40 k-points) on 16 vCPUs, summing to 46 s.", "r²SCAN single point, 5 runs: from 16 s (1 atom, 11,849 k-points) to 28 s (1 atom, 10,224 k-points) on 4 vCPUs (AMD EPYC), summing to 1.8 min.", "r²SCAN single point, 3 runs: from 12 s (2 atoms, 5,964 k-points) to 23 s (34 atoms, 84 k-points, cell with vacuum) on 16 vCPUs (AMD EPYC), summing to 50 s.", "Together these used 69 vCPU-minutes.", "These runs were for 4 cuts of its faces together."]}}